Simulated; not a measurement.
{"formula": "La4FeBi2", "space_group": "I4/mmm", "property": "optical response and colour of a metal", "method": {"name": "r²SCAN+rVV10", "program": "dft", "known_error": "In our tests on 21 metals, its reflectance near 633 nm missed the measured one by 4 percentage points in the median, but by 19 to 28 in copper, TiN and AuAl₂, and in an earlier test by 38 in VN."}, "notes": ["The spectrum is that of independent particles, without local fields or spin–orbit coupling. The free electrons' damping isn't calculated, but taken as 0.1 eV. The transitions between bands are smeared by 0.1 eV, and their lifetimes, which would smooth peaks and dips, are left out.", "A reflectance is a flat surface's at normal incidence, and the colour is that of its mirror reflection in daylight. They and ε are means over polarisations. The film is free-standing and has that mean ε, and the sunlight is AM1.5G. The sphere is far smaller than the wavelength, and a value for a range is a mean over photon energy. The dip is the lowest clear local minimum from 390 to 750 nm, and its place is only rough.", "These are the figures of the magnetic order that is given, and can change much with that order. The plasma energy and colour can be far off if the moments are false. r²SCAN+rVV10 misplaces the f levels of La, so the transitions from or to them are unreliable.", "The lowest plasmon is taken as the first energy at which ε₁ rises through zero with an ε₂ under 2, or under 5 if that zero is sharp. The strongest peak of energy loss can lie far higher. Over 8 eV ε₁ often grazes zero, so the plasmon can be many eV wide, and another zero could have counted. Its energy hasn't been tested against measurement.", "The remaining notes are on the crystal's structure and ground state.", "r²SCAN puts the magnetic metals Cr, Fe and Co too low in energy beside many of their compounds, so one that has been made can seem unstable, most of all where that element is among its competing phases."], "caution": "The crystal's structure or ground state is in some doubt; see the notes after the results.", "structure": {"cell": {"a": 4.96, "c": 17.814}, "sites": [["La", "4c", 0, 0.5, 0], ["La", "4e", 0, 0, 0.1676], ["Fe", "2a", 0, 0, 0], ["Bi", "4e", 0, 0, 0.3562]], "relaxed_in": "r²SCAN+rVV10", "starting_structure": "a calculated one from the Alexandria database"}, "values": {"unscreened_plasma_energy_of_free_electrons_eV": 2.88, "least_unscreened_plasma_energy_over_polarisations_eV": 2.52, "polarisation_of_plasmon_and_onset": "across c", "lowest_plasmon_eV": 10.49, "interband_onset_eV": null, "reflectance_percent": {"450 nm": 45, "550 nm": 40, "633 nm": 42, "650 nm": 42}, "permittivity_at_633_nm": {"ε1": 7.0, "ε2": 14}, "dip_in_reflectance": {"wavelength_nm": 530, "reflectance_percent": 40}, "interband_ε2": {"0.5 eV": 35, "0.75 eV": 25, "1 eV": 16, "1.25 eV": 15, "1.5 eV": 14, "2 eV": 13, "3 eV": 15, "5 eV": 11}, "colour_CIELAB": {"L*": 70, "a*": 2, "b*": -4, "C*": 4}, "sunlight_absorbed_by_an_opaque_piece_percent": 54, "daylight_through_a_10_nm_film_percent": 32, "width_of_hyperbolic_range_eV": 0.0, "absorption_of_a_small_sphere_in_water_um2_per_um3": {"400 to 700 nm": 13, "700 to 1350 nm": 7.1}, "mean_interband_ε2_from_800_to_2500_nm": 19}, "ground_state": {"method": "r²SCAN+rVV10", "program": "dft", "energy_above_hull_meV_per_atom": 116, "magnetic_order": "ferromagnetic", "kind_of_order_is_decided_in_this_method": false}, "notes_on_the_results": {"notes": ["The free electrons' plasma energy is 2.88 eV (3.0 across c and 2.5 along c). The plasmon is given for light polarised across c, where the crystal conducts best. That polarisation's ε₁ first rises through zero at 1.16 eV, but with an ε₂ of 14 that is too damped to count as a plasmon. The lowest zero that is sharp, or has little loss, is the plasmon at 10.49 eV.", "Up to 8 eV, the mean ε₂ of the transitions between bands has a local peak of 16 at 2.8 eV. For light polarised across c, the ε₂ of the transitions between bands is already over 1 at 0.3 eV, the lowest energy that is looked at, so no onset is given. A clear window, in which it stays under 1 just above the plasmon, is looked for only where the plasmon lies under 5 eV.", "The absorption of a small sphere of it in water has no strong, clear peak between 0.5 and 5 eV, but rises to 50 μm² per μm³ by 5 eV. The sphere's plasmon needs ε₁ near −3.5 and a small ε₂.", "From 0.55 eV to 1.16 eV, ε₁ is negative for one polarisation and positive for another, and that is the widest of several such stretches. But to count as hyperbolic it has to be larger in size than ε₂ in both, and no such range is 0.05 eV wide. Within that stretch it comes nearest at 1.00 eV, where ε is −6.7 + 20i across c and 7.6 + 10i along c.", "The remaining notes are on the crystal's structure and ground state.", "The magnetic order is undecided, since the lowest states are too close to rank with confidence. DFT often gives a metal weak moments that the real one lacks, so this one's may not be real."]}, "run_times": {"this_property": ["r²SCAN+rVV10 single point with independent-particle optics (7 atoms, 392 k-points, 196-point k-mesh for the optics, 159 bands, k·p interpolation between the k-points, spin-polarised): 52 s on 16 vCPUs (AMD EPYC)."]}}